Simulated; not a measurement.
{"formula": "BaC2O4", "space_group": "P-1", "property": "refractive index and optical absorption", "method": {"name": "r²SCAN by independent particles, moved to HSE06's gap, without excitons, local fields, phonons or spin–orbit coupling", "program": "dft", "known_error": "In our tests on 54 crystals with direct gaps over 1.2 eV, it missed the refractive index measured below the gap by 3% on average, while Abbe numbers were about a quarter too high, and absorption near the edge was often only half the measured."}, "notes": ["Local fields, which are strong in a molecule or a molecular ion, would lower the index most along its bonds, and can halve the birefringence, though they hardly changed a carbonate's.", "Coordinates of k are in the reciprocal axes of the conventional cell.", "The remaining notes are on the crystal's structure and ground state.", "The gap in r²SCAN is typically 20 to 30% too narrow, by our tests."], "values": {"refractive_index_at_long_wavelengths": 1.65, "electronic_permittivity": 2.73, "refractive_index_at_589_nm": 1.67, "refractive_index_at_589_nm_by_polarisation": {"at 45° from c": 1.51, "at 40° from a": 1.67, "at 39° from b": 1.82}, "birefringence_at_long_wavelengths": 0.297, "birefringence_at_589_nm": 0.315, "abbe_number": 52, "onset_of_direct_absorption_at_1_per_μm_eV": 5.28, "onset_above_band_gap_eV": 0.4, "onset_of_direct_absorption_at_10_per_μm_eV": 6.42, "direct_absorption_at_589_nm_per_μm": 0, "efficiency_of_an_ideal_solar_cell_0.5_μm_thick_by_direct_absorption_percent": 0.0}, "structure": {"cell": {"a": 4.553, "b": 5.121, "c": 8.802, "alpha": 79.41, "beta": 87.14, "gamma": 84.91}, "sites": [["Ba", "2i", 0.1461, 0.0074, 0.2533], ["C", "2i", 0.3659, 0.4993, 0.56], ["C", "2i", 0.3704, 0.6008, 0.0175], ["O", "2i", 0.2027, 0.7123, 0.5522], ["O", "2i", 0.2088, 0.5332, 0.1351], ["O", "2i", 0.3373, 0.2864, 0.6535], ["O", "2i", 0.3425, 0.8214, 0.9268]], "relaxed_in": "r²SCAN", "starting_structure": "a calculated one from the Alexandria database"}, "ground_state": {"method": "r²SCAN", "program": "dft", "energy_above_hull_meV_per_atom": 77, "magnetic_order": "none"}, "notes_on_the_results": {"notes": ["Every transition is moved up by 1.33 eV, which makes the least direct gap 5.05 eV, as in HSE06. The band gap in HSE06 is 4.88 eV, and without phonons nothing is absorbed between the two.", "The transition across r²SCAN's least direct gap, at the zone-boundary point k = (0, 0.5, 0), is weak: its Kane energy 2|p|²/m is 0.03 eV, as a mean over polarisations. The first transition at that point whose mean Kane energy is 1 eV or more lies 1.47 eV higher.", "Some polarisation reaches 1 per μm at 5.19 eV, and at 5.31 eV all of them do, a spread of 0.12 eV. The first polarisation lies at 29° from c and the last at 45° from a, 87° apart.", "Up to 12 eV, the mean ε₂, smoothed by 0.1 eV, has peaks of 2.8 at 7.0 eV and 3.9 at 9.5 eV.", "The onsets share the error of HSE06's gap. In our tests on crystals other than halides to which it gave 4 to 6 eV, HSE06 missed 14 measured band gaps by 0.4 eV on average, nearly always too narrow, and 28 edges of absorption by as much, either way."]}, "run_times": {"this_property": ["HSE06 single point with band energies (14 atoms, 32 k-points, bands at 6 k-points): 13 s on 16 vCPUs (AMD EPYC).", "r²SCAN single point with independent-particle optics (14 atoms, 90 k-points, 45-point k-mesh for the optics, 96 bands, k·p interpolation between the k-points): 45 s on 4 vCPUs (AMD EPYC).", "r²SCAN single point with independent-particle optics (14 atoms, 90 k-points, 1 k-point for the optics, 35 empty bands): 23 s on 4 vCPUs (AMD EPYC).", "Together these used 8.0 vCPU-minutes."]}}